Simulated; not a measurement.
{"formula": "CoPtRuO6", "space_group": "P-31c", "property": "plasma frequency and Fermi velocity", "method": {"name": "r²SCAN+U (U = 2.3 eV on Co)", "program": "The DFT code and BoltzTraP2 26.3.1", "known_error": "In our tests on 28 metals, its plasma frequencies missed the measured ones by 13% in the median and were mostly too high, most of all in the magnets Fe and FeSn, at 1.7 and 2.6 times the measured."}, "notes": ["BoltzTraP2 interpolated the bands from 357 irreducible k-points. The sums over the Fermi surface are at 300 K, without spin–orbit coupling. The plasma frequency is Drude's, unscreened. All electrons are taken to have one mean free path λ, which isn't calculated. Correlations that make electrons heavier are left out.", "These figures depend on the U, and this method can leave a real Mott insulator metallic.", "These are the figures of the magnetic order that is given, and can change much with that order.", "The remaining notes are on the crystal's structure and ground state.", "The magnetic orders were compared without spin–orbit coupling, which is strong on Ru, and can change which is lowest.", "r²SCAN+U can choose the wrong magnetic order, or give one to a crystal that really has none."], "caution": "The crystal's structure or ground state is in some doubt; see the notes after the results.", "structure": {"cell": {"a": 5.077, "c": 8.609}, "sites": [["Co", "2b", 0, 0, 0], ["Pt", "2c", "1/3", "2/3", 0.25], ["Ru", "2d", "2/3", "1/3", 0.25], ["O", "12i", 0.006, 0.3506, 0.6274]], "relaxed_in": "r²SCAN+U (U = 2.3 eV on Co)", "starting_structure": "a calculated one from the Alexandria database"}, "values": {"plasma_frequency_eV": 1.52, "rms_fermi_velocity_1e5_m_per_s": 1.41, "resistivity_times_mean_free_path_1e-16_ohm_m2": 33.0, "lowest_plasma_frequency_eV": 1.35, "highest_plasma_frequency_eV": 1.8, "resistivity_times_mean_free_path_along_best_axis_1e-16_ohm_m2": 23.5, "resistivity_times_mean_free_path_along_worst_axis_1e-16_ohm_m2": 41.4, "spin_polarisation_of_current_percent": -44}, "ground_state": {"method": "r²SCAN+U", "program": "dft", "energy_above_hull_meV_per_atom": 88, "magnetic_order": "ferrimagnetic", "kind_of_order_is_decided_in_this_method": false}, "notes_on_the_results": {"notes": ["The plasma frequency is 1.35 eV in the ab plane and 1.80 along c, with a root mean square of 1.52.", "The resistivity times λ is 41.4 × 10⁻¹⁶ Ω m² in the ab plane and 23.5 along c, with a harmonic mean of 33.0.", "The mean plasma frequency is 0.80 eV for the majority spin and 1.29 eV for the minority spin, which add in squares. In these sums the two spins have 0.24 and 0.23 states per eV and atom, with root-mean-square velocities of 1.04 and 1.72 × 10⁵ m/s. With one relaxation time, the current's spin polarisation is 44%, in favour of the minority spin.", "The remaining notes are on the crystal's structure and ground state.", "The magnetic order is undecided, since the lowest states are too close to rank with confidence.", "The crystal comes out as a metal with its U, which suits insulators: a U favours moments, and an order of charges or orbitals that would open a gap can be missed."]}, "run_times": {"this_property": ["r²SCAN+U single point with band energies, 5 runs (18 atoms, 600 k-points, spin-polarised): from 26 s (bands at 62 k-points) to 49 s (bands at 320 k-points) on 16 vCPUs (AMD EPYC), summing to 3.5 min.", "BoltzTraP2, band interpolation and Boltzmann transport, 3 runs (18 atoms): from 6 s (10 bands, 62 irreducible k-points) to 6 s (11 bands, 357 irreducible k-points) on 4 vCPUs (AMD EPYC), summing to 18 s.", "Together these used 57 vCPU-minutes."]}}